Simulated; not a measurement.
{"formula": "Sn3O4", "space_group": "P4_2/mbc", "property": "Seebeck coefficient against doping and temperature", "of": {"carriers": "electrons"}, "method": {"name": "Boltzmann equation at a constant relaxation time, on r²SCAN's bands with spin–orbit coupling", "program": "The DFT code and BoltzTraP2 26.3.1", "known_error": "In our only tests with gaps over 1 eV in r²SCAN, on three oxides and TiCoSb, whose gaps reach 2.2 eV, it fell short of all 14 measured coefficients, typically by a third. Our checks add no k-points between the lines that a note describes, so a value can occasionally be off by several times what they show, above all where many bands cross near an edge, as in a supercell."}, "notes": ["Each mass is that of one parabolic band with as many electrons and the same conductivity or Seebeck coefficient.", "The values without an axis are for grains of all orientations side by side.", "While one sign of carrier conducts, the coefficient depends on how the relaxation time changes with energy, and not on its length. The second set of values has scattering in proportion to the density of states, which in doped crystals missed measurements by more, nearly always falling short, and sometimes had the wrong sign.", "Doping only moves the Fermi level in the static crystal's bands, which is crude at 10²¹ per cm³. Phonon drag and polarons are left out, and whether the crystal can be so doped or so heated isn't calculated.", "The remaining notes are on the crystal's structure and ground state.", "The gap in r²SCAN is typically 20 to 30% too narrow, by our tests."], "caution": "Some of these results are doubtful; see the notes after them.", "values": {"net_doping_per_cm3": [1e+18, 1e+19, 1e+20, 1e+21], "seebeck_coefficient_microvolt_per_K": {"300 K": [-355, -170, -50, null], "600 K": [-448, -255, -101, -68], "900 K": [-516, -321, -158, -89]}, "seebeck_coefficient_with_scattering_by_density_of_states_microvolt_per_K": {"300 K": [-308, -128, -23, null], "600 K": [-393, -201, -46, 41], "900 K": [-445, -250, -75, 38]}, "seebeck_coefficient_by_axis_microvolt_per_K": {"a": {"300 K": [-355, -169, -49, null], "600 K": [-444, -251, -93, -32], "900 K": [-503, -308, -136, -43]}, "c": {"300 K": [-357, -172, -53, null], "600 K": [-455, -263, -119, -94], "900 K": [-542, -349, -198, -121]}}, "conductivity_over_relaxation_time_1e18_per_ohm_m_s": {"300 K": [0.08, 0.78, 6.6, null], "600 K": [0.074, 0.72, 6.2, 31], "900 K": [0.064, 0.63, 5.5, 29]}, "conductivity_over_relaxation_time_by_axis_1e18_per_ohm_m_s": {"a": {"300 K": [0.084, 0.82, 6.8, null], "600 K": [0.077, 0.75, 6.3, 20], "900 K": [0.065, 0.64, 5.2, 18]}, "c": {"300 K": [0.071, 0.7, 6.2, null], "600 K": [0.067, 0.66, 6.1, 54], "900 K": [0.063, 0.62, 5.9, 51]}}, "undoped_seebeck_coefficient_microvolt_per_K": {"900 K": -652}, "undoped_seebeck_coefficient_with_scattering_by_density_of_states_microvolt_per_K": {"900 K": -1011}, "undoped_seebeck_coefficient_by_axis_microvolt_per_K": {"a": {"900 K": -664}, "c": {"900 K": -628}}, "undoped_conductivity_over_relaxation_time_1e18_per_ohm_m_s": {"900 K": 8.5e-05}, "undoped_conductivity_over_relaxation_time_by_axis_1e18_per_ohm_m_s": {"a": {"900 K": 8.5e-05}, "c": {"900 K": 8.5e-05}}, "undoped_carriers_of_each_sign_per_cm3": {"900 K": 1100000000000000.0}, "fermi_level_above_the_conduction_band_bottom_eV": {"300 K": [-0.04, 0.03, 0.21, null], "600 K": [-0.14, -0.01, 0.19, 0.49], "900 K": [-0.27, -0.08, 0.15, 0.46]}, "conductivity_mass_in_electron_masses": {"300 K": [0.35, 0.36, 0.43, null], "600 K": [0.38, 0.39, 0.45, 0.91], "900 K": [0.44, 0.44, 0.52, 0.97]}, "seebeck_mass_in_electron_masses": {"300 K": [0.34, 0.34, 0.36, null], "600 K": [0.35, 0.35, 0.39, 1.2], "900 K": [0.4, 0.4, 0.47, 1.0]}, "highest_power_factor_over_relaxation_time_1e10_W_per_m_K2_s": {"300 K": 6.8, "600 K": 15, "900 K": 23}, "doping_at_that_power_factor_per_cm3": {"300 K": 9e+20, "600 K": 9e+20, "900 K": 9e+20}, "seebeck_coefficient_at_that_power_factor_microvolt_per_K": {"300 K": -48, "600 K": -72, "900 K": -93}, "with_a_coefficient_of_at_least_100_microvolt_per_K": {"highest_power_factor_over_relaxation_time_1e10_W_per_m_K2_s": {"300 K": 2.3, "600 K": 6.4, "900 K": 22}, "doping_at_that_power_factor_per_cm3": {"300 K": 2e+19, "600 K": 6e+19, "900 K": 7e+20}, "seebeck_coefficient_at_that_power_factor_microvolt_per_K": {"300 K": -140, "600 K": -126, "900 K": -100}}, "gap_of_these_bands_eV": 1.84}, "structure": {"cell": {"a": 8.678, "c": 6.222}, "sites": [["Sn", "4d", 0, 0.5, 0.25], ["Sn", "8h", 0.1482, 0.1657, 0], ["O", "8g", 0.3314, 0.8314, 0.25], ["O", "8h", 0.1002, 0.6246, 0]], "relaxed_in": "r²SCAN", "starting_structure": "a guess, made by putting other elements into another crystal's structure, and relaxing or resizing it with learned potentials"}, "ground_state": {"method": "r²SCAN", "program": "dft", "energy_above_hull_meV_per_atom": 38, "magnetic_order": "none"}, "notes_on_the_results": {"notes": ["The bands have a gap of 1.84 eV, against a gap of 1.85 eV without spin–orbit coupling.", "Within 0.3 eV of their bottom, the conduction bands have minima at Γ (one valley).", "The sums count the calculated bands' states within 1.2 eV of the band edges, with BoltzTraP2's limit on the Fermi function's argument (fd._FD_XMAX) set to 60. For the second set, our script finds the mean squared velocity at each energy in bins of 0.005 meV, on up to eight randomly shifted k-meshes.", "BoltzTraP2 interpolated the bands from 231 k-points that symmetry leaves distinct, and misses further points near the edges by about 1 meV. The crystal's lattice planes lie up to 8.7 Å apart, so each k-point near a band edge was put on a line of 12 across the zone, at right angles to those planes. As a check, the sums were repeated with lines of half as many, with other random shifts. That changes the given tables of Seebeck coefficients and conductivities by 1% or less, with a coefficient's size taken as at least 86 μV/K and at most 500.", "The undoped values hang on the gap, and the coefficient above all on the assumption that electrons and holes have the same relaxation time. At 900 K they hold only for a perfect crystal, since a real one's defects can outnumber so few carriers. At 300 and 600 K so few carriers cross the gap that they aren't given.", "A null Seebeck coefficient at one doping is where the Fermi level would lie over 0.5 eV beyond the gap, which wasn't calculated.", "The highest power factor is sought among the dopings of 10¹⁷ to 10²¹ per cm³ that give the coefficient the carriers' own sign, and leave the Fermi level within 0.5 eV of the gap. At 300, 600 and 900 K its coefficient is under 100 μV/K in size, so the carriers' own conduction of heat would leave a poor thermoelectric."]}, "run_times": {"this_property": ["r²SCAN+SOC single point with band energies, 3 runs (28 atoms, 24 k-points): from 57 s (bands at 15 k-points) to 2.0 min (bands at 63 k-points) on 16 vCPUs (Intel Xeon), summing to 4.6 min.", "r²SCAN+SOC single point with band energies (28 atoms, 24 k-points, bands at 121 k-points): 1.8 min on 16 vCPUs (Intel Xeon).", "BoltzTraP2, band interpolation and Boltzmann transport, 2 runs (28 atoms, 10 bands): 5 s (171 irreducible k-points) and 10 s (231 irreducible k-points) on 4 vCPUs (AMD EPYC).", "BoltzTraP2, band interpolation and search for valleys (28 atoms, 10 bands, 116 irreducible k-points): 2 s on 4 vCPUs (AMD EPYC).", "Together these used 1.7 vCPU-hours."]}}